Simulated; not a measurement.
{"subject": "Segregation of O in place of N to the Σ3 (111)[1-10] symmetric tilt boundary of TiN (rock salt)", "series": ["Guests in place of N at the Σ3 (111)[1-10] symmetric tilt boundary of TiN (rock salt), in which the guest changes", "O in place of N at the grain boundaries of TiN (rock salt), in which the boundary changes"], "method": "Plane-wave PAW r²SCAN, at a cutoff of 540 eV, with no spin–orbit coupling, zero-point energy or entropy. The periodic cell has 180 sites and one guest for every 0.70 nm² of the boundary, 9.0 Å from its images. Its size is fixed, and its second boundary, whose atoms are held, is 12.3 Å away. The learned potential PET-MAD proposed forms at the boundary from 14 starts. r²SCAN relaxed 1 of those forms, mostly the likeliest to be lowest. The perfect crystal, in a cell of 128 sites, was searched likewise. Throughout, the perfect crystal included, the guest replaces one N atom. It may prefer another sort of site, which isn't compared here. A guest beside a vacancy wasn't tried, and a large one may lie lower there. Relaxations ran to 0.015 eV/Å, looser than the program's default, on 6 k-points with a Gaussian smearing of 0.25 eV. Each energy is a single point on 34 k-points, at a smearing of 0.15 eV, with a search for lower electronic states, extrapolated to no smearing. In those the program solves a few k-points and interpolates to the rest, which isn't its default, and the search's trials take a coarser mesh. The other cells' meshes are about as dense. The other methods are such single points on r²SCAN's lowest structures, scaled to their own volume of TiN: PBEsol (510 eV, lengths × 0.9931) and RPBE (510 eV, lengths × 1.01). Neighbours are an element's atoms up to 1.25 times as far as its nearest. A segregation energy is a form's energy less that of the guest's lowest form in the perfect crystal, so a negative one means that the boundary binds it. Whether the guest would dissolve or precipitate isn't tested.", "known_errors": "In our tests on 6 cases in conducting compounds, twice the area moved the lowest segregation energy by 0.03 eV on average (3% of the mean size, and at most 0.05 eV), and the change in the work of separation by 0.02 eV on average (2% of the mean size, and at most 0.03 eV). Harder searches on other potentials found a form over 0.05 eV lower, in the bulk or at the boundary, in 1 of 20 random cases, and on the faces in 1 of 20. The wider cells were of NiAl, RuAl and TiN, the searches were in those, ZrN and TaN, and neither had a silicide or an antisite.", "lab_check": "Too few measurements could be compared to pass or fail our segregation energies in conducting compounds. Against the only one, a loosely measured free energy in NiAl, r²SCAN bound the guest too strongly, by 438% of the measured size.", "clean_boundary": {"method": "r²SCAN", "crystal": "rock salt", "sigma": 3, "disorientation_deg": 60.0, "energy_J_m2": 0.437, "excess_volume_A": 0.09, "roomiest_hole_radius_A": 1.84, "roomiest_hole_radius_in_the_bulk_A": 1.83, "repeat_in_coincidence_cells": 1, "found_by": "A search of 1,149 trials on interatomic potentials, ranked by the learned PET-MAD, varied the grains' slide, the boundary's number of atoms and its repeat, at the crystal's composition. r²SCAN relaxed the lowest candidates, and this is the lowest of those that ended soundly, or the simplest that ties with it."}, "in_the_perfect_crystal": [{"form": "in place of N", "r²SCAN": {"site_without_the_guest": {"neighbours": "6 Ti at a mean 2.12 Å", "Voronoi_volume_A3": 9.5}, "guest_to_neighbours_A": {"Ti": [2.2, 2.2, 2.21, 2.21, 2.21, 2.21], "N": [2.98, 2.98, 2.98, 2.98, 2.98, 2.98, 2.98, 2.98, 2.98, 2.98, 2.98, 2.98]}, "guest_Voronoi_volume_A3": 10.6, "largest_move_of_the_host_A": 0.09, "guest_Bader_charge_e": -1.46}}], "at_the_boundary": [{"form": "in place of N, 1.3 Å from the plane", "such_places_per_nm2": 25.79, "r²SCAN": {"site_without_the_guest": {"neighbours": "6 Ti at a mean 2.13 Å and 10 N at a mean 2.94 Å", "Voronoi_volume_A3": 9.5}, "guest_to_neighbours_A": {"Ti": [2.17, 2.17, 2.17, 2.22, 2.22, 2.22], "N": [2.59, 2.94, 2.94, 2.94, 2.98, 2.98, 2.98, 2.98, 2.98, 2.98]}, "guest_Voronoi_volume_A3": 10.3, "largest_move_of_the_host_A": 0.09, "guest_Bader_charge_e": -1.44, "segregation_energy_eV": -0.09}}], "lowest_form": {"segregation_energy_eV": {"r²SCAN": -0.09, "PBEsol": -0.08, "RPBE": -0.06}, "agreement": "The methods agree on the sign. In r²SCAN, PBEsol and RPBE the boundary binds the guest. They span 0.03 eV, or 33% of the largest."}, "cohesion": {"method": "The cell is parted at a weak cut, though not the weakest, by 13 Å of vacuum, with a dipole correction, and relaxed. The change in the work of separation is the guest's energy on the faces less that in its lowest form at the boundary (Rice and Wang's measure), so a positive one strengthens it and a negative one embrittles it. This is ideal brittle parting, with no plasticity, and it matters only as far as the guest gathers there. r²SCAN relaxed 2 of the potential's forms on the faces.", "lab_check": "Too few measurements could be compared to pass or fail our changes to cohesion in conducting compounds. r²SCAN had the right sign for 0 of 2 guests that mechanical tests find to strengthen NiAl's boundaries, or for 2 of 2 with the guest left where the cut finds it. No other compound was checked.", "doubts": ["Some of these results are doubtful; see the notes after them."], "with_the_guest_in_its_lowest_form_on_or_just_under_either_face": {"form": "in place of N, in the outermost plane of a face that ends in N", "r²SCAN": {"site_without_the_guest": {"neighbours": "3 Ti at a mean 1.89 Å"}, "guest_to_neighbours_A": {"Ti": [1.92, 1.92, 1.92]}, "largest_move_of_the_host_A": 0.07, "guest_Bader_charge_e": -1.19, "change_in_work_function_eV": -0.31, "segregation_energy_eV": -2.29}, "change_in_work_of_separation_eV_per_guest": {"r²SCAN": -2.2, "PBEsol": -2.37, "RPBE": -2.07}, "at_this_coverage": {"r²SCAN": {"J_m2": -0.5, "percent_of_the_clean_work": -7.6}}, "agreement": "The methods agree on the sign. In r²SCAN, PBEsol and RPBE it lowers the work of this parting, which may not be the easiest. They span 0.30 eV, or 13% of the largest."}, "with_the_guest_left_where_that_cut_finds_it": "the same form", "notes_on_the_results": {"doubts": ["In r²SCAN, PBEsol and RPBE, on the faces, the cell without the guest is magnetic, and the guest can change its moments.", "So its faces are metastable, and the value of a guest that disturbs them is unsure by up to about 1.0 eV."]}}, "structure": {"about": "The lowest form at the boundary, relaxed in r²SCAN, in Å, from the guest outwards. The boundary is normal to z.", "cell": [[8.978, 0.0, 0.0], [4.489, 7.775, 0.0], [0.0, 0.0, 24.616]], "atoms": "O 0.00 0.00 0.00; Ti -1.56 -0.90 -1.22; Ti 1.56 -0.90 -1.22; Ti 0.00 1.80 -1.22; Ti -1.52 0.87 1.37; Ti 1.52 0.87 1.37; Ti 0.00 -1.75 1.37; N 0.00 0.00 2.59; N -1.50 0.86 -2.38; N 1.50 0.86 -2.38; N 0.00 -1.73 -2.38; N 1.49 2.58 0.03; N -1.49 2.58 0.03; N 2.98 0.00 0.03; N 1.49 -2.58 0.03; N -2.98 0.00 0.03; N -1.49 -2.58 0.03; Ti 0.00 0.00 -3.61; Ti -2.99 1.72 -1.15; Ti 0.00 -3.45 -1.15; Ti 2.99 1.72 -1.15; Ti 0.00 3.45 1.32; Ti -2.99 -1.73 1.32; Ti 2.99 -1.73 1.32; N -1.50 2.59 2.62; N 1.50 2.59 2.62; N -2.99 0.01 2.62; N 2.99 0.01 2.62; N -1.49 -2.60 2.62; N 1.49 -2.60 2.62; Ti 0.00 1.72 3.80; Ti -1.49 -0.86 3.80; Ti 1.49 -0.86 3.80; N -2.99 -1.73 -2.38; N 0.00 3.46 -2.38; N 3.00 -1.73 -2.38; Ti -1.50 2.58 -3.62; Ti -2.99 0.01 -3.62; Ti 2.99 0.01 -3.62; Ti -1.49 -2.59 -3.62; Ti 1.49 -2.59 -3.62; Ti 1.50 2.58 -3.62; Ti -4.49 -0.86 -1.15; Ti -2.99 -3.46 -1.15; Ti 2.99 3.45 1.33; Ti 4.49 0.86 1.33; N -1.50 -0.86 -4.83; N 1.50 -0.86 -4.83; N 0.00 1.73 -4.83; Ti 3.00 1.73 3.82; Ti -3.00 1.73 3.82; Ti 0.00 -3.46 3.82; N 2.99 3.46 -2.38; N 4.49 0.86 -2.38; N 4.49 2.59 0.03; N -4.49 -2.59 0.03; N -1.50 0.86 5.03; N 1.50 0.86 5.03; N 0.00 -1.73 5.03; N -4.49 -2.59 2.62; N 4.49 2.59 2.62; N 0.00 -3.46 -4.83; N -3.00 1.73 -4.83; N 3.00 1.73 -4.83; Ti -4.49 -0.86 3.81; Ti -2.99 -3.46 3.81; N 0.00 3.46 5.03; N -2.99 -1.73 5.03; N 2.99 -1.73 5.03; Ti 0.00 0.00 6.27; Ti 0.00 -1.72 -6.04; Ti -1.49 0.86 -6.04; Ti 1.49 0.86 -6.04; Ti -4.49 -2.59 -3.58; Ti 4.49 2.59 -3.61; N -2.99 -3.45 -4.83; N -4.49 -0.87 -4.83; N 2.99 3.46 5.03; N 4.49 0.86 5.03; Ti 1.50 -2.59 6.27; Ti -1.50 -2.59 6.27; Ti -2.99 0.00 6.27; Ti 2.99 0.00 6.27; Ti -1.50 2.59 6.27; Ti 1.50 2.59 6.27; Ti -3.00 -1.73 -6.05; Ti 3.00 -1.73 -6.05; Ti 0.00 3.46 -6.05; Ti -5.99 -3.46 -1.15; Ti 5.98 3.45 1.33; N 0.00 0.00 -7.28; N 5.99 3.46 -2.38; Ti 4.49 0.87 -6.04; Ti 3.00 3.46 -6.04; N -1.50 -0.86 7.48; N 1.50 -0.86 7.48; N 0.00 1.73 7.48; N 1.50 -2.59 -7.28; N -1.50 -2.59 -7.28; N -2.99 0.00 -7.28; N 2.99 0.00 -7.28; N -1.50 2.59 -7.28; N 1.50 2.59 -7.28; Ti -5.99 -3.46 3.81; Ti 4.49 2.59 6.27; Ti -4.49 -2.59 6.27; N 0.00 -3.45 7.48; N -2.99 1.73 7.48; N 2.99 1.73 7.48; N -5.98 -3.45 -4.83; N 5.99 3.46 5.03; Ti 1.50 -0.86 -8.50; Ti -1.50 -0.86 -8.50; Ti 0.00 1.73 -8.50; N -2.99 -3.45 7.48; N -4.49 -0.86 7.48; Ti 1.50 0.86 8.69; Ti 0.00 -1.73 8.69; Ti -1.50 0.86 8.69; N -4.49 -2.59 -7.28; N 4.49 2.59 -7.28; Ti 0.00 -3.45 -8.50; Ti -2.99 1.73 -8.50; Ti 2.99 1.73 -8.50; Ti 5.98 3.46 -6.04; Ti -2.99 -1.73 8.69; Ti 0.00 3.46 8.69; Ti 2.99 -1.73 8.69; Ti -3.00 -3.45 -8.50; Ti -4.49 -0.87 -8.50; Ti 4.49 0.86 8.69; Ti 2.99 3.46 8.69; N 0.00 -1.73 -9.69; N 1.50 0.87 -9.69; N -1.50 0.87 -9.69; N 0.00 0.00 9.93; N -5.98 -3.46 7.48; N -2.99 -1.73 -9.69; N 2.99 -1.73 -9.69; N 0.00 3.46 -9.69; N -1.50 -2.59 9.93; N 1.50 -2.59 9.93; N -2.99 0.00 9.93; N 2.99 0.00 9.93; N -1.50 2.59 9.93; N 1.50 2.59 9.93; N 4.49 0.87 -9.69; N 2.99 3.46 -9.69; Ti -5.98 -3.45 -8.50; Ti 0.00 0.00 -10.98; Ti 5.99 3.46 8.69; N -4.49 -2.59 9.93; N 4.49 2.59 9.93; Ti 1.50 -0.86 11.15; Ti -1.50 -0.86 11.15; Ti 0.00 1.73 11.15; Ti -1.50 -2.59 -10.98; Ti 1.50 -2.59 -10.98; Ti -2.99 0.00 -10.98; Ti 2.99 0.00 -10.98; Ti -1.50 2.59 -10.98; Ti 1.50 2.59 -10.98; Ti 0.00 -3.45 11.15; Ti -2.99 1.73 11.15; Ti 2.99 1.73 11.15; N 5.99 3.46 -9.69; Ti -2.99 -3.45 11.15; Ti -4.49 -0.86 11.15; Ti -4.49 -2.59 -10.98; Ti 4.49 2.59 -10.98; N 0.00 -1.73 -12.28; N -1.50 0.87 -12.28; N 1.50 0.87 -12.28; N -2.99 -1.73 -12.28; N 2.99 -1.73 -12.28; N 0.00 3.46 -12.28; N 4.49 0.87 -12.28; N 2.99 3.46 -12.28; Ti -5.99 -3.45 11.15; N 5.99 3.46 -12.28"}, "run_times": ["relaxations with the learned potential PET-MAD, which propose the guest's sites, 3 runs (128 to 180 atoms): 62 to 93 s each on 16 vCPUs (AMD EPYC, Intel Xeon).", "r²SCAN relaxation, 5 runs (128 to 180 atoms): 116 to 554 s each on 8 vCPUs (AMD EPYC, AMD EPYC 9755).", "r²SCAN single point, with a search for lower electronic states, in the DFT code, 2 runs (128 atoms): 33 to 39 s each on one H200.", "PBEsol stresses of the perfect crystal, for its lattice, in the DFT code (2 atoms): 5 s on 16 vCPUs (AMD EPYC).", "PBEsol single point, with a search for lower electronic states, in the DFT code, 2 runs (128 atoms): 22 to 24 s each on one H200.", "RPBE stresses of the perfect crystal, for its lattice, in the DFT code (2 atoms): 5 s on 16 vCPUs (AMD EPYC).", "RPBE single point, with a search for lower electronic states, in the DFT code, 3 runs (128 to 180 atoms): 20 to 95 s each on one H100.", "RPBE single point, with a search for lower electronic states, in the DFT code (128 atoms): 25 s on one H200.", "r²SCAN single point, with a search for lower electronic states, in the DFT code, 3 runs (180 atoms): 55 to 327 s each on one H100.", "r²SCAN single point, with a search for lower electronic states, in the DFT code (180 atoms): 1,145 s on 16 vCPUs (Intel Xeon 6975P-C).", "PBEsol single point, with a search for lower electronic states, in the DFT code, 2 runs (180 atoms): 436 to 490 s each on 16 vCPUs (AMD EPYC).", "RPBE single point, with a search for lower electronic states, in the DFT code, 2 runs (180 atoms): 595 to 752 s each on 16 vCPUs (Intel Xeon 6975P-C).", "r²SCAN relaxation, in which at least one calculation stopped for want of memory: 1,728 s on 16 vCPUs (Intel Xeon 6975P-C).", "r²SCAN relaxation, 6 runs (180 atoms): 27 to 56 s each on one H100.", "PBEsol single point, with a search for lower electronic states, in the DFT code, 2 runs (180 atoms): 83 to 85 s each on one H100."]}